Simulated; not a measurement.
{"formula": "MoO3", "space_group": "P2_1/m", "property": "surface energy and band edges", "of": {"face": "(0 0 1)", "termination": "O, with Mo at 1.66 Å beneath it as cut"}, "method": {"name": "r²SCAN+rVV10 on a slab, with HSE06 for the band edges that are marked so", "program": "dft", "known_error": "In our tests on ten faces, ionisation energies were on average 0.4 eV off in HSE06 and 0.8 in r²SCAN, and up to 1.1 and 1.7 too low (MgO), and seven faces' affinities 0.3 and 0.4 eV off on average, and up to 0.9 and 1.2; the surface energy is untested."}, "notes": ["Layers, chains or molecules can stay where the learned potential left them, with forces under the limit, so the outer atoms' moves are unsure.", "The cut breaks no bond between nearest neighbours.", "The slab is bare and stoichiometric. A learned potential (PET-OMat) chose its cut and starting positions, from which r²SCAN+rVV10 relaxed it, with its middle held. A reconstruction may have been missed.", "The remaining notes are on the crystal's structure and ground state.", "The gap in r²SCAN+rVV10 is typically 20 to 30% too narrow, by our tests."], "caution": "The crystal's structure or ground state is in some doubt; see the notes after the results.", "values": {"surface_energy_J_per_m2": 0.21, "cleavage_energy_meV_per_A2": 26.6, "ionisation_energy_eV": 8.89, "electron_affinity_eV": 6.56, "ionisation_energy_hse06_eV": 9.61, "electron_affinity_hse06_eV": 6.32, "gap_at_face_eV": 2.33, "tensile_surface_stress_averaged_over_directions_N_per_m": 0.4, "outer_atoms_move_out_from_slab_middle_A": {"O": 0.01}}, "measured": ["Measured on MoO3 (Pnma): electron affinity 6.4 eV.", "Measured on MoO3 (Pnma): ionisation energy 9.5 eV."], "structure": {"cell": {"a": 3.906, "b": 3.677, "c": 7.076, "beta": 103.56}, "sites": [["Mo", "2e", 0.1672, 0.25, 0.2102], ["O", "2e", 0.2275, 0.25, 0.4517], ["O", "2e", 0.5961, 0.25, 0.1778], ["O", "2e", 0.9438, 0.25, 0.8674]], "relaxed_in": "r²SCAN+rVV10", "starting_structure": "a calculated one from the Materials Project", "slab": {"atoms": 24, "thickness_A": 20.6, "surface_cell": {"a": 3.68, "b": 3.91, "gamma": 90.0}}}, "ground_state": {"method": "r²SCAN+rVV10", "program": "dft", "energy_above_hull_meV_per_atom": 24, "magnetic_order": "none"}, "notes_on_the_results": {"notes": ["The remaining notes are on the crystal's structure and ground state.", "The crystal lies 24 meV per atom above another structure of this formula, in space group P2_1/c."]}, "run_times": {"this_property": ["The learned potential PET-OMat, first guess at the structure, which DFT may not use (8 atoms): 9 s on 4 vCPUs (AMD EPYC).", "The learned potential PET-OMat, screening and relaxations of candidate slabs (at most 128 atoms, 14 faces): 6.7 min on 16 vCPUs (AMD EPYC).", "r²SCAN+rVV10 relaxation in a fixed cell (16 atoms, 25 k-points, cell with vacuum, 5 steps): 16 s on 4 vCPUs (Intel Xeon Platinum 8488C).", "r²SCAN+rVV10 relaxation in a fixed cell (24 atoms, 25 k-points, cell with vacuum, 6 steps): 10 s on 16 vCPUs (AMD EPYC).", "r²SCAN+rVV10 single point, 4 runs: from 7 s (8 atoms, 144 k-points) to 12 s (24 atoms, 36 k-points, cell with vacuum) on 4 vCPUs, summing to 38 s.", "r²SCAN+rVV10 single point with band energies (24 atoms, 36 k-points, bands at 39 k-points, cell with vacuum): 9 s on 16 vCPUs (AMD EPYC).", "r²SCAN+rVV10 single point with band energies, 2 runs (8 atoms, bands at 1 k-point): 6 s (90 k-points) and 8 s (80 k-points) on 4 vCPUs.", "HSE06 single point with band energies (8 atoms, 90 k-points, bands at 4 k-points): 8 s on 16 vCPUs (AMD EPYC).", "HSE06 single point (16 atoms, 16 k-points, cell with vacuum): 41 s on 16 vCPUs (AMD EPYC).", "Together these used 2.2 vCPU-hours."]}}